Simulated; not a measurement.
{"formula": "CuNbO3", "space_group": "P2_1/c", "property": "point defect", "of": {"defect": "W on Nb's site"}, "method": {"name": "HSE06 supercell at one k-point, with the atoms held where r²SCAN left them after a search in PBEsol, and corrected for its size", "program": "VASP 6.6.1, with our DFT code for the band gap and the permittivities, and pydefect 0.10.1 for the correction"}, "notes": ["Charges from +1 to −1 were calculated, in a supercell of 80 atoms whose images lie 10.2 Å apart. There, at one mean-value k-point, away from Γ, VASP relaxed eleven defect structures with PBEsol, and then, with r²SCAN, the best at each charge that the defect held. A relaxation stops, often at its first step in the second functional, once it is predicted to gain under 4 meV more in the first or 8 meV in the second, and that gain is counted. One that runs out of steps may have up to 50 meV left. The size correction (after Kumagai and Oba) uses a static permittivity of 35 to 54 by axis. Of two sites it is on the one that is lowest at a charge of +1, by 0.00 eV in PBEsol. Its other charges were started only there, and on another site its levels may differ.", "Only the nearest neighbours are listed, so longer bonds may be left out.", "Spin–orbit coupling is left out, though it is strong in the 5d shell of W, so any level or spin that involves that shell is less sure.", "The remaining notes are on the crystal's structure and ground state.", "A real form can lie above another if it is made at high pressure or temperature. DFT can also misrank two forms, as r²SCAN puts rutile above anatase, and hcp Co above bcc.", "r²SCAN binds monovalent Cu in oxides too weakly against divalent Cu and the metal, by about 0.1 eV for each Cu atom in our test against measurement. So it makes Cu₂O unstable against CuO and Cu, though the real one is stable.", "r²SCAN puts Cu's and Ag's filled d levels too high, so such a compound's gap is typically 0.8 to 1.5 eV too narrow, and can close."], "caution": "Some of these results are doubtful; see the notes after them.", "values": {"host_band_gap_eV": 1.82, "stable_charges": [1, 0], "further_charges_may_be_stable": true, "transition_levels": [{"charges": "+1/0", "above_valence_band_eV": null, "below_conduction_band_eV": null}]}, "structure": {"cell": {"a": 5.65, "b": 5.115, "c": 7.685, "beta": 95.35}, "sites": [["Cu", "4e", 0.2403, 0.2303, 0.0025], ["Nb", "4e", 0.2584, 0.732, 0.2815], ["O", "4e", 0.0527, 0.0646, 0.8079], ["O", "4e", 0.247, 0.6215, 0.0056], ["O", "4e", 0.437, 0.0549, 0.1917]], "relaxed_in": "r²SCAN", "starting_structure": "a measured one from the Crystallography Open Database"}, "ground_state": {"method": "r²SCAN", "program": "our DFT code", "energy_above_hull_meV_per_atom": 73, "magnetic_order": "none"}, "notes_on_the_results": {"notes": ["VASP then ran HSE06 on two of the defect's structures and on the perfect cell, with the atoms held. Those are the states that were stable in r²SCAN or might become so, with any other spin that lay lowest in PBEsol but that neither of the two could hold, and the hybrid hasn't tested any other charge. The valence-band top is the perfect cell's highest level, moved by r²SCAN's step from its k-point to the true top, and the gap of 1.8 eV is HSE06's by our DFT code.", "A carrier is widely spread in the hybrid. In so small a cell its exchange with itself and the size correction then make its level too deep, so that isn't settled.", "As the Fermi level rises through the gap, the defect's charge goes from +1 to 0. (+1/0) isn't settled, and came out 1.49 eV above the valence-band top and 0.33 eV below the conduction-band bottom. No negative state was found to be stable in the gap.", "Counting from the valence-band top, the study from r²SCAN's energies, in the same gap, has (+1/0) at 1.73 eV.", "At a charge of +1, it has 6 O at 1.83 to 2.07 Å, where Nb had 6 O at 1.89 to 2.19 Å. At a charge of 0, with one unpaired electron, it has 6 O at 1.85 to 2.08 Å, where Nb had 6 O at 1.89 to 2.19 Å.", "At a charge of 0 a carrier has a wide orbital, which in so small a cell gains up to 0.15 eV too much by exchange with itself, so it may be bound that much less.", "Where W has a partly filled d or f shell, its levels are less sure, since its structures and spins come from semilocal functionals, and a hybrid too can misplace such a shell. At a charge of −1 the extra electrons spread widely from each of the search's usual starting structures that settled in PBEsol, whose conduction band lies too low. So four distorted starting structures were relaxed again at a k-point where that band lies 0.22 eV higher. None gave a settled structure with those electrons localised in the gap. A DX centre isn't ruled out.", "The remaining notes are on the crystal's structure and ground state.", "The crystal's relaxation began in space group Pc with 20 atoms in the primitive cell, and ended within 0.03 Å of the higher symmetry of space group P2_1/c.", "Another structure of this formula, a measured one (COD 1530352) in space group C2/m, lies 41 meV per atom below the crystal."], "on_the_method": {"known_error": "Twenty donors' levels were 0.13 eV from measured ones on average, but the eight deeper than 0.1 eV were 0.3 off and the worst 1.2."}}, "run_times": {"this_property": ["Our DFT code, r²SCAN single point (20 atoms, 48 k-points): 16 s on 4 vCPUs (Intel Xeon).", "Our DFT code, r²SCAN single point (20 atoms, 168 k-points): 8 s on 16 vCPUs (AMD EPYC).", "Our DFT code, HSE06 single point with band energies (20 atoms, 72 k-points, bands at 4 k-points): 2.9 min on 16 vCPUs (Intel Xeon).", "Our DFT code, r²SCAN single point with band energies (20 atoms, 80 k-points, bands at 4 k-points): 19 s on 4 vCPUs (Intel Xeon).", "Our DFT code, r²SCAN DFPT Γ-point phonons, permittivity and Born charges with their ground state (20 atoms, 96 k-points, further k-points of its own for the field's response): 1.9 min on 16 vCPUs (AMD EPYC).", "pydefect, finite-size charge corrections, 13 runs: 2 to 3 s each on 4 vCPUs (AMD EPYC), summing to 32 s.", "Its runs, timed or not, include those on the perfect crystal, and the semilocal search for the defect's structures."]}}